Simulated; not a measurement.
{"formula": "Ni6GaB2", "space_group": "Immm", "property": "plasma frequency and Fermi velocity", "method": {"name": "r²SCAN", "program": "The DFT code and BoltzTraP2 26.3.1", "known_error": "In our tests on 28 metals, its plasma frequencies missed the measured ones by 13% in the median and were mostly too high, most of all in the magnets Fe and FeSn, at 1.7 and 2.6 times the measured."}, "notes": ["BoltzTraP2 interpolated the bands from 512 irreducible k-points. The sums over the Fermi surface are at 300 K, without spin–orbit coupling. The plasma frequency is Drude's, unscreened. All electrons are taken to have one mean free path λ, which isn't calculated. Correlations that make electrons heavier are left out."], "values": {"plasma_frequency_eV": 2.61, "rms_fermi_velocity_1e5_m_per_s": 2.54, "resistivity_times_mean_free_path_1e-16_ohm_m2": 19.8, "lowest_plasma_frequency_eV": 2.25, "highest_plasma_frequency_eV": 2.79, "resistivity_times_mean_free_path_along_best_axis_1e-16_ohm_m2": 17.5, "resistivity_times_mean_free_path_along_worst_axis_1e-16_ohm_m2": 25.3}, "structure": {"cell": {"a": 6.666, "b": 6.89, "c": 7.533}, "sites": [["Ni", "8l", 0, 0.2109, 0.2409], ["Ni", "8m", 0.3064, 0, 0.3238], ["Ni", "8n", 0.2953, 0.1898, 0], ["Ga", "2a", 0, 0, 0], ["Ga", "2c", 0.5, 0.5, 0], ["B", "4g", 0, 0.3528, 0], ["B", "4j", 0.5, 0, 0.1203]], "relaxed_in": "r²SCAN", "starting_structure": "a calculated one from the Alexandria database"}, "ground_state": {"method": "r²SCAN", "program": "dft", "energy_above_hull_meV_per_atom": 51, "magnetic_order": "none"}, "notes_on_the_results": {"notes": ["The plasma frequency is 2.79 eV along b, 2.76 along a and 2.25 along c, with a root mean square of 2.61. On their own k-mesh, these sums have 0.39 states per eV and atom at the Fermi level.", "The resistivity times λ is 17.5 × 10⁻¹⁶ Ω m² along b, 18.1 along a and 25.3 along c, with a harmonic mean of 19.8."]}, "run_times": {"this_property": ["r²SCAN single point with band energies, 5 runs (18 atoms, 256 k-points): from 19 s (bands at 77 k-points) to 52 s (bands at 320 k-points) on 16 vCPUs, summing to 2.5 min.", "BoltzTraP2, band interpolation and Boltzmann transport, 3 runs (18 atoms): from 4 s (8 bands, 77 irreducible k-points) to 5 s (9 bands, 512 irreducible k-points) on 4 vCPUs (AMD EPYC), summing to 13 s.", "Together these used 41 vCPU-minutes."]}}